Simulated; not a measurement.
{"formula": "Be4Si2O7(OH)2", "space_group": "Cmc2_1", "property": "the elastic constants, and the bulk, shear and Young's moduli", "method": {"name": "small strains, starting from the crystal as relaxed in vdW-DF-cx", "program": "VASP 6.6.1", "run_in": "vdW-DF-cx", "as_run": ["VASP strained the relaxed crystal, in vdW-DF-cx."], "in_general": "The cell is strained slightly along each independent direction, its atoms are relaxed, and the elastic constants are read from the stresses, in the ground state's own method and magnetic order. The moduli are Hill's means for a dense polycrystal at 0 K. They say how a perfect crystal gives at first, and nothing of when it yields or breaks. Our DFT code, VASP or ABINIT gives the forces and stresses, and our own scripts fit the constants to them. Outside our DFT code they also relax the atoms, and they correct VASP's stress for its cutoff."}, "notes": ["VASP strained the relaxed crystal, in vdW-DF-cx."], "values": {"bulk_modulus_in_GPa": 67, "shear_modulus_in_GPa": 74, "Young's_modulus_in_GPa": 162}, "structure": {"cell": {"a": 8.717, "b": 15.16, "c": 4.576}, "sites": [["Be", "8b", 0.1707, 0.0542, 0], ["Be", "8b", 0.1719, 0.2785, 0.4949], ["H", "4a", 0, 0.1371, 0.7821], ["H", "4a", 0, 0.1961, 0.2701], ["Si", "8b", 0.1737, 0.3868, 0.9965], ["O", "4a", 0, 0.0942, 0.9426], ["O", "4a", 0, 0.2387, 0.4322], ["O", "4a", 0, 0.4206, 0.9271], ["O", "8b", 0.2021, 0.2896, 0.847], ["O", "8b", 0.2038, 0.0434, 0.3521], ["O", "8b", 0.2052, 0.3763, 0.3479]], "relaxed_in": "vdW-DF-cx", "starting_structure": "a measured one from the Crystallography Open Database"}, "notes_on_the_results": {"notes": ["Elastic constants in GPa (atoms relaxed under strains of about 1%, x along a and y in the plane of a and b): C₁₁ = 199, C₁₂ = 3.7, C₁₃ = 19.7, C₂₂ = 137, C₂₃ = 9.7, C₃₃ = 219, C₄₄ = 89.5, C₅₅ = 55.7, C₆₆ = 60.5.", "A polycrystal, by Hill's mean: bulk modulus 67.1 GPa, shear modulus 73.8 GPa, Young's modulus 162 GPa, Poisson's ratio 0.10."]}, "run_times": {"this_calculation": ["The learned potential PET-OMat, finite-difference Hessian to precondition DFT's relaxation, 7 runs (34 atoms): 15 to 23 s each on 4 vCPUs (AMD EPYC), summing to 2.5 min.", "VASP, vdW-DF-cx relaxation in a fixed cell for the elastic constants, 7 runs (34 atoms, 64 k-points): from 3.9 min (2 steps) to 8.1 min (4 steps) on 32 vCPUs, summing to 38 min.", "Together these used 20 vCPU-hours."]}}